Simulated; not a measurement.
{"formula": "Cs2NbCl6", "space_group": "I4/mmm", "property": "band gap", "method": {"name": "HSE06, without phonons or spin–orbit coupling", "program": "our DFT code", "known_error": "In our one test on a magnet of a 4d or 5d metal HSE06's gap was about 2 eV wider than the measured one, and in 44 magnetic insulators of 3d metals it missed by 0.7 eV on average."}, "notes": ["Whether the gap is direct is judged in the zone of the magnetic cell, which is twice as large as the crystal's primitive cell and folds its bands.", "An atomic sphere holds only a third to three quarters of a 4d or 5d ion's spin.", "The remaining notes are on the crystal's structure and ground state.", "r²SCAN+rVV10 can choose the wrong magnetic order, or give one to a crystal that really has none."], "caution": "The crystal's structure or ground state is in some doubt; see the notes after the results.", "structure": {"cell": {"a": 7.311, "c": 10.013}, "sites": [["Cs", "4d", 0, 0.5, 0.25], ["Nb", "2a", 0, 0, 0], ["Cl", "4e", 0, 0, 0.2401], ["Cl", "8h", 0.2357, 0.2357, 0]], "relaxed_in": "r²SCAN+rVV10", "starting_structure": "a guess, made by putting other elements into another crystal's structure, and relaxing or resizing it with learned potentials"}, "values": {"band_gap_eV": 1.63, "gap_type": "indirect, but nearly direct", "least_direct_gap_eV": 1.64, "sizes_of_the_largest_moments_within_atomic_spheres_μB": {"Nb": 0.64}}, "ground_state": {"method": "r²SCAN+rVV10", "program": "our DFT code", "energy_above_hull_meV_per_atom": 0, "band_gap_eV": 0.48, "magnetic_order": "antiferromagnetic"}, "notes_on_the_results": {"notes": ["The remaining notes are on the crystal's structure and ground state.", "An estimate puts this formula's other structure higher. It rests on a stored DFT result in VASP's r²SCAN+D3, shifted by a fit to the scale of our DFT code's r²SCAN+rVV10. Only the shift depends on a structure that a learned potential relaxed.", "In its magnetic order, a distortion strains the crystal by up to 0.5% and shifts atoms by up to 0.02 Å, which is averaged out in the structure that is given."]}, "run_times": {"this_property": ["Our DFT code, HSE06 single point with band energies (18 atoms, 15 k-points, bands at 8 k-points, spin-polarised): 3.7 min on 16 vCPUs (Intel Xeon)."]}}